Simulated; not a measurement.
{"material": "amorphous Sb₂₄Ge₆Se₇₀", "family": "infrared chalcogenide glasses", "design": {"base": "Se", "second": "Ge", "second_percent": 6, "third": "Sb", "third_percent": 24, "fourth": null, "fourth_percent": 0}, "nominal_atomic_percent": {"Ge": 6.0, "Sb": 24.0, "Se": 70.0}, "method": "One cell of this glass, which learned potentials quenched from the melt and DFT then relaxed. One cell's values scatter about the glass's. The melts were cooled under a load, which was chosen to bring six trial glasses near their measured densities. So fast a quench leaves more disorder than a real glass has, and the composition may really crystallise or unmix. VASP then calculated the cells in r²SCAN+rVV10 at one k-point, without spin. A cell counts as relaxed if no force is over 0.15 eV/Å. A learned potential proposes how the ions follow a strain or a field, and directions in which it slides are pinned. That can leave one cell's modulus a fifth too high. The moduli are Voigt's averages, an upper bound. Neighbours are counted within 0.4 Å of the sum of their covalent radii but not across four-membered rings, and their means are over the atoms. The mean bond length averages each kind of bond's median. The formation energy is from the elements' crystals and molecules, whose runs had their own cutoff and k-meshes, with no correction. The electrons' responses are plain r²SCAN's. The spectrum is of independent electrons on a finer mesh, with the empty bands raised by HSE06's shift. Tauc's line is fitted where α is 100,000 to 400,000 per cm. The index is at 1550 nm, from that spectrum alone. The index leaves out the defects' absorption, below the Tauc gap or under 0.25 eV in r²SCAN. A nearly gapless cell's index can be a fifth from the others'.", "check_against_measurements": {"summary": "Against measurements on chalcogenide films and glasses, this method's mean error, and its root-mean-square error in a change, were: density 3% low and 4% (32 cases, and 1 with no value); Young's modulus 14% low and 20% (32 cases); index 7% high and 11% (18 cases); dielectric constant κ 4% high and 24% (8 cases, and 2 with no value); Tauc gap 22% low and 29% (27 cases). Over amorphous materials of all sorts, they were 1% high and 2% for 50 bond lengths, and 1% high and 13% for 53 coordination numbers. Between like materials the Tauc gap did no better than predicting no change. There were too few cases to judge dielectric constant κ. No formation energy or thermal conductivity was compared.", "properties": {"density": {"bar": "met", "least_change_taken_as_resolved": "10%"}, "Young's modulus": {"bar": "missed, with an error in a change of 20%, against a bar of 13% and 44% for predicting no change", "least_change_taken_as_resolved": "22%"}, "refractive index": {"bar": "missed, with an error in a change of 11%, against a bar of 3.5% and 22% for predicting no change", "least_change_taken_as_resolved": "13%"}, "mean bond length": {"bar": "missed, with an error in a change of 2.7% among films, against a bar of 2% and 22% for predicting no change", "least_change_taken_as_resolved": "4%"}, "mean coordination number": {"bar": "missed, with an error in a change of 13% (15% among films), against a bar of 10% and 69% for predicting no change", "least_change_taken_as_resolved": "17%"}}, "failed": {"Tauc gap, between like materials": "an error in a change of 29%, against a bar of 9% and 24% for predicting no change"}}, "doubts": ["Its gap in r²SCAN is under 0.25 eV on the spectrum's finer mesh, and defect levels often inflate such a cell's ε∞, which here is 10.3."], "atoms_in_the_cell": {"Ge": 6, "Sb": 24, "Se": 70}, "density_g_per_cm3": 4.841, "youngs_modulus_gpa": 18.393, "mean_coordination": 2.48, "mean_bond_length_angstrom": 2.551, "formation_energy_ev_per_atom": -0.122, "refractive_index": 3.053, "tauc_gap_ev": 1.412, "bulk_modulus_gpa": 12.747, "shear_modulus_gpa": 7.301, "electronic_dielectric_constant": 10.296, "hse06_gap_between_levels_at_gamma_ev": 0.556, "failures": [], "structure_from_the_learned_potential": {"cubic_cell_side_angstrom": 14.441, "positions_angstrom": {"Ge": [[0.98, 0.671, 8.734], [11.215, 3.062, 11.495], [10.431, 10.732, 4.642], [0.286, 9.945, 11.678], [9.485, 12.036, 14.119], [4.013, 6.043, 8.02]], "Sb": [[13.314, 8.781, 3.899], [3.443, 13.709, 6.536], [5.416, 0.596, 0.356], [4.398, 8.114, 3.593], [11.505, 5.052, 7.374], [0.051, 3.087, 6.473], [9.287, 8.396, 6.825], [0.868, 13.053, 13.004], [9.608, 7.071, 2.242], [6.859, 11.017, 11.835], [3.277, 4.592, 4.393], [6.405, 5.645, 1.362], [6.821, 7.47, 9.908], [10.57, 10.92, 11.026], [1.891, 10.283, 5.7], [7.968, 3.678, 10.031], [2.756, 2.667, 1.371], [10.85, 1.131, 0.335], [0.605, 6.016, 2.146], [12.047, 4.603, 0.808], [10.304, 6.426, 11.925], [1.35, 13.64, 3.017], [2.486, 8.693, 14.123], [0.334, 6.403, 9.393]], "Se": [[7.025, 1.724, 13.078], [8.4, 10.106, 9.821], [3.292, 6.536, 0.871], [10.072, 6.276, 5.53], [9.53, 4.064, 12.83], [11.952, 2.952, 5.921], [2.296, 11.755, 7.796], [14.387, 13.363, 10.055], [7.46, 8.147, 1.232], [8.72, 4.616, 2.085], [7.769, 11.842, 1.33], [14.363, 2.609, 9.786], [4.769, 12.65, 13.417], [12.739, 1.597, 2.163], [3.289, 0.652, 8.899], [5.921, 6.113, 4.067], [0.033, 4.791, 14.356], [3.357, 11.747, 4.164], [10.11, 2.196, 9.563], [0.022, 8.532, 1.589], [2.422, 7.712, 8.505], [8.255, 9.869, 4.893], [5.876, 7.24, 6.996], [12.193, 14.134, 9.849], [6.725, 13.569, 4.791], [6.818, 3.239, 7.73], [5.408, 12.493, 10.22], [11.606, 12.374, 8.239], [1.648, 4.187, 10.055], [0.569, 7.76, 12.488], [6.604, 5.173, 13.053], [10.743, 13.094, 4.736], [3.398, 4.022, 6.929], [12.478, 1.462, 12.735], [0.897, 3.322, 4.042], [4.149, 11.632, 0.975], [5.442, 2.959, 1.785], [8.402, 2.247, 6.261], [5.935, 12.941, 6.904], [11.509, 9.761, 6.546], [9.084, 5.96, 9.324], [10.023, 9.85, 13.395], [2.272, 11.269, 11.685], [5.126, 5.329, 9.999], [0.191, 0.386, 6.528], [13.36, 11.297, 13.105], [3.514, 0.588, 2.876], [8.797, 13.143, 12.163], [6.624, 14.425, 9.738], [4.78, 9.328, 10.806], [4.478, 7.929, 12.684], [7.576, 7.223, 12.527], [11.352, 13.069, 0.752], [12.515, 5.591, 3.15], [1.753, 11.893, 1.015], [11.831, 8.663, 10.069], [5.079, 9.205, 6.009], [14.093, 11.186, 4.686], [11.271, 7.038, 0.078], [13.808, 9.807, 9.47], [6.826, 1.507, 4.725], [7.674, 14.125, 1.807], [11.378, 9.958, 2.615], [0.231, 0.888, 1.032], [5.641, 1.527, 11.218], [13.885, 6.132, 6.894], [2.329, 6.999, 4.777], [12.507, 4.99, 11.094], [9.897, 13.262, 6.91], [3.08, 1.496, 13.57]]}}, "structure_relaxed_by_dft": {"cubic_cell_side_angstrom": 14.499, "positions_angstrom": {"Ge": [[0.96, 0.66, 8.828], [11.296, 3.095, 11.52], [10.414, 10.826, 4.58], [0.317, 9.887, 11.662], [9.497, 12.245, 14.145], [4.002, 5.864, 8.147]], "Sb": [[13.267, 8.766, 4.031], [3.478, 13.677, 6.626], [5.345, 0.915, 0.299], [4.396, 7.984, 3.645], [11.46, 5.162, 7.296], [14.396, 3.059, 6.587], [9.131, 8.493, 6.735], [0.668, 13.121, 12.7], [9.719, 7.182, 2.118], [6.902, 11.128, 11.853], [3.372, 4.232, 4.706], [6.535, 5.628, 1.226], [6.738, 7.444, 9.812], [10.605, 11.035, 11.109], [1.929, 10.242, 5.634], [8.011, 3.74, 10.055], [2.307, 2.554, 1.365], [10.954, 1.208, 0.305], [0.874, 6.003, 2.306], [12.311, 4.72, 0.86], [10.538, 6.461, 12.025], [1.522, 13.453, 3.139], [2.497, 8.791, 14.188], [0.386, 6.402, 9.448]], "Se": [[7.007, 1.869, 13.032], [8.435, 10.114, 9.954], [3.358, 6.68, 0.908], [10.034, 6.386, 5.45], [9.737, 4.099, 12.968], [11.919, 3.053, 5.824], [2.289, 11.672, 7.77], [14.329, 13.302, 9.978], [7.576, 8.12, 1.032], [8.841, 4.699, 1.965], [7.738, 12.119, 1.292], [0.056, 2.493, 10.132], [4.753, 13.019, 13.556], [12.809, 1.734, 2.159], [3.252, 0.451, 9.046], [6.05, 6.027, 3.833], [0.222, 4.848, 14.443], [3.442, 11.825, 4.198], [10.172, 2.262, 9.586], [0.533, 8.614, 2.143], [2.504, 7.65, 8.535], [8.221, 9.947, 4.751], [5.877, 6.635, 6.827], [12.132, 14.183, 9.898], [6.744, 13.61, 4.915], [6.767, 3.323, 7.793], [5.443, 12.575, 10.249], [11.381, 12.488, 8.304], [1.702, 4.177, 10.275], [0.679, 7.736, 12.53], [6.757, 5.141, 13.02], [10.749, 13.192, 4.702], [3.162, 3.812, 7.268], [12.568, 1.491, 12.768], [0.985, 3.153, 4.219], [4.119, 11.798, 0.897], [5.439, 3.063, 1.849], [8.278, 2.44, 6.185], [5.942, 12.821, 6.974], [11.37, 9.862, 6.564], [9.091, 6.045, 9.394], [9.993, 10.021, 13.497], [2.239, 11.323, 11.648], [5.086, 5.363, 10.215], [0.054, 0.396, 6.664], [13.412, 11.231, 13.072], [3.587, 0.531, 2.671], [8.87, 13.324, 12.159], [6.604, 0.041, 9.686], [4.839, 9.477, 10.902], [4.625, 8.178, 12.858], [7.599, 7.188, 12.416], [11.403, 13.203, 0.733], [12.772, 5.689, 3.228], [1.727, 11.991, 0.941], [11.795, 8.711, 10.17], [5.266, 8.801, 6.143], [14.175, 11.195, 4.795], [11.56, 7.173, 0.064], [13.838, 9.684, 9.476], [6.631, 1.485, 4.843], [7.486, 14.377, 1.745], [11.495, 10.065, 2.595], [0.187, 0.816, 1.079], [5.656, 1.623, 11.141], [13.88, 6.204, 6.961], [2.469, 6.684, 4.887], [12.611, 5.029, 11.094], [9.802, 13.423, 6.837], [3.107, 1.8, 13.544]]}}, "run_times": ["melt and quench on a learned NEP in LAMMPS, and an anneal on PET-MAD-S 1.6, 6 runs (100 atoms): 802 to 1,980 s each on 4 vCPUs (AMD EPYC, Intel Xeon).", "r²SCAN+rVV10 relaxation in VASP, 6 runs (100 atoms): 821 to 2,317 s each on 16 vCPUs (AMD EPYC).", "r²SCAN response to a field in VASP, with no result, 3 runs: 93 to 135 s each on 16 vCPUs (AMD EPYC).", "r²SCAN+rVV10 elastic constants in VASP, 6 runs (100 atoms): 783 to 1,768 s each on 16 vCPUs (AMD EPYC, Intel Xeon).", "HSE06 levels in VASP, 4 runs (100 atoms): 175 to 292 s each on 16 vCPUs (AMD EPYC, Intel Xeon).", "r²SCAN optical spectrum in VASP, 4 runs (100 atoms): 607 to 904 s each on 16 vCPUs (AMD EPYC).", "r²SCAN response to a field in VASP (100 atoms): 2,675 s on 16 vCPUs (Intel Xeon).", "r²SCAN+rVV10 force constants in VASP (100 atoms): 665 s on 16 vCPUs (AMD EPYC)."]}